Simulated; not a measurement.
{"formula": "BaFeAsF", "space_group": "P4/nmm", "property": "effective masses", "method": {"name": "r²SCAN without spin–orbit coupling or phonons, as the bare bands' conductivity masses, averaged over each edge's carriers at 300 K", "program": "The DFT code and BoltzTraP2 26.3.1", "known_error": "We have no test on magnets, whose masses depend strongly on the functional."}, "notes": ["A carrier's mass is the harmonic mean over directions.", "The distance to the next band is the least at one k-point, among the states within 0.1 eV of the edge.", "The masses are averaged over magnetic domains.", "The moments are held in their order, which a real crystal may have lost at 300 K. Another order, even of nearly the same energy, can halve or double a heavy mass.", "Values are capped at 50 mₑ. A heavier mass is only rough, and the interpolation's noise can make it far too light.", "The remaining notes are on the crystal's structure and ground state.", "In square sheets of Fe in tetrahedra, r²SCAN gives moments that are too large, and often a gap. Real crystals with such sheets are mostly metals, with smaller moments or, as in FeSe and LiFeAs, no magnetic order.", "r²SCAN can choose the wrong magnetic order, or give one to a crystal that really has none."], "caution": "Some of these results are doubtful; see the notes after them.", "structure": {"origin_choice": 2, "cell": {"a": 4.173, "c": 9.531}, "sites": [["Ba", "2c", 0.25, 0.25, 0.3332], ["Fe", "2a", 0.75, 0.25, 0], ["As", "2c", 0.25, 0.25, 0.8599], ["F", "2b", 0.75, 0.25, 0.5]], "relaxed_in": "r²SCAN", "starting_structure": "a calculated one from the Open Quantum Materials Database"}, "values": {"electron_mass_mₑ": 0.92, "electron_masses_by_direction_mₑ": {"in the ab plane": 0.64, "along c": 5.7}, "electron_density_of_states_mass_mₑ": 1.1, "effective_density_of_conduction_states_at_300_K_per_cm3": 3.1e+19, "distance_to_the_next_conduction_band_of_its_spin_eV": 0.15, "hole_mass_mₑ": 1.1, "hole_masses_by_direction_mₑ": {"in the ab plane": 0.74, "along c": "over 50"}, "hole_density_of_states_mass_mₑ": 2.3, "effective_density_of_valence_states_at_300_K_per_cm3": 8.7e+19, "distance_to_the_next_valence_band_of_its_spin_eV": 0.39}, "ground_state": {"method": "r²SCAN", "program": "dft", "energy_above_hull_meV_per_atom": 0, "magnetic_order": "antiferromagnetic"}, "notes_on_the_results": {"notes": ["Holes: 0.74 mₑ in the ab plane and 390 along c, with a harmonic mean of 1.12. Their density-of-states mass, with all bands and valleys, is 2.29 mₑ. At the edge's own wavevector, the next band of its spin lies 0.53 eV lower. Among the states within 0.1 eV of the edge, that vertical distance falls to about 0.39 eV.", "HSE06 puts a band edge in another valley, so the masses may differ from these.", "The gap of these bands, 0.55 eV, is well under HSE06's, 1.30, but HSE06 can overstate the gaps of such compounds, so either may be the nearer.", "The real crystal may be a metal, without these band edges.", "The magnetic cell is twice as large as the crystal's primitive cell. That folds the bands, so the next band can be the same one, brought from another wavevector.", "The remaining notes are on the crystal's structure and ground state.", "In its magnetic order, a distortion strains the crystal by up to 1.7%, which is averaged out in the structure that is given."]}, "run_times": {"this_property": ["r²SCAN single point with band energies, 6 runs (16 atoms, 147 k-points, spin-polarised): from 17 s (bands at 32 k-points) to 2.8 min (bands at 320 k-points) on 16 vCPUs, summing to 6.0 min.", "BoltzTraP2, band interpolation and Boltzmann transport (16 atoms, 8 bands, 421 irreducible k-points): 5 s on 4 vCPUs (AMD EPYC).", "Together these used 96 vCPU-minutes."]}}